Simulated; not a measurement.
{"formula": "BaCaAs2", "space_group": "P-62m", "property": "Seebeck coefficient against doping and temperature", "of": {"carriers": "electrons"}, "method": {"name": "Boltzmann equation at a constant relaxation time, on HSE06's bands with spin–orbit coupling, as our own script fitted them to its levels and r²SCAN's", "program": "The DFT code and BoltzTraP2 26.3.1", "known_error": "In our tests on 16 doped crystals with gaps under 1 eV in r²SCAN, it missed 66 measured coefficients by 20 μV/K in the median, and nine in ten by under 70."}, "notes": ["BoltzTraP2 interpolated the bands from 227 k-points that symmetry leaves distinct, and misses further points near the edges by about 1 meV.", "The undoped values hang on the gap, and the coefficient above all on the assumption that electrons and holes have the same relaxation time. At 300 K they hold only for a perfect crystal, since a real one's defects can outnumber so few carriers.", "Each mass is that of one parabolic band with as many electrons and the same conductivity or Seebeck coefficient. Those are of the electrons alone, and count the undoped crystal's own among them.", "While one sign of carrier conducts, the coefficient depends on how the relaxation time changes with energy, and not on its length. The second set of values has scattering in proportion to the density of states, which in doped crystals missed measurements by more, nearly always falling short, and sometimes had the wrong sign.", "The highest power factor is sought among the dopings of 10¹⁷ to 10²¹ per cm³ that give the coefficient the carriers' own sign, and leave the Fermi level within 0.5 eV of the gap.", "Doping only moves the Fermi level in the static crystal's bands, which is crude at 10²¹ per cm³. Phonon drag and polarons are left out, and whether the crystal can be so doped or so heated isn't calculated."], "caution": "Some of these results are doubtful; see the notes after them.", "structure": {"cell": {"a": 8.212, "c": 6.367}, "sites": [["Ba", "3f", 0.3598, 0, 0], ["Ca", "3g", 0.6858, 0, 0.5], ["As", "2e", 0, 0, 0.2081], ["As", "4h", "1/3", "2/3", 0.3069]], "relaxed_in": "r²SCAN+rVV10", "starting_structure": "a calculated one from the Open Quantum Materials Database"}, "values": {"net_doping_per_cm3": [1e+18, 1e+19, 1e+20, 1e+21], "seebeck_coefficient_microvolt_per_K": {"300 K": [-490, -301, -152, -14], "600 K": [-484, -401, -213, -31], "900 K": [-272, -360, -241, -50]}, "seebeck_coefficient_with_scattering_by_density_of_states_microvolt_per_K": {"300 K": [-392, -204, -87, 9], "600 K": [-381, -347, -190, -2], "900 K": [-218, -324, -230, -16]}, "seebeck_coefficient_by_axis_microvolt_per_K": {"a": {"300 K": [-421, -227, -54, -102], "600 K": [215, -272, -107, -135], "900 K": [381, 250, -131, -147]}, "c": {"300 K": [-495, -305, -155, -13], "600 K": [-536, -405, -215, -30], "900 K": [-373, -393, -243, -49]}}, "conductivity_over_relaxation_time_1e18_per_ohm_m_s": {"300 K": [0.11, 1.0, 9.9, 83], "600 K": [0.13, 0.98, 9.5, 82], "900 K": [0.73, 1.2, 9.2, 80]}, "conductivity_over_relaxation_time_by_axis_1e18_per_ohm_m_s": {"a": {"300 K": [0.0096, 0.088, 0.48, 0.81], "600 K": [0.014, 0.042, 0.28, 1.0], "900 K": [0.15, 0.095, 0.2, 1.3]}, "c": {"300 K": [0.3, 3.0, 29, 250], "600 K": [0.37, 2.9, 28, 240], "900 K": [1.9, 3.5, 27, 240]}}, "undoped_seebeck_coefficient_microvolt_per_K": {"300 K": -430, "600 K": -294, "900 K": -249}, "undoped_seebeck_coefficient_with_scattering_by_density_of_states_microvolt_per_K": {"300 K": -225, "600 K": -136, "900 K": -194}, "undoped_seebeck_coefficient_by_axis_microvolt_per_K": {"a": {"300 K": 569, "600 K": 451, "900 K": 386}, "c": {"300 K": -688, "600 K": -454, "900 K": -362}}, "undoped_conductivity_over_relaxation_time_1e18_per_ohm_m_s": {"300 K": 0.00028, "600 K": 0.08, "900 K": 0.7}, "undoped_conductivity_over_relaxation_time_by_axis_1e18_per_ohm_m_s": {"a": {"300 K": 8.6e-05, "600 K": 0.021, "900 K": 0.16}, "c": {"300 K": 0.00067, "600 K": 0.2, "900 K": 1.8}}, "undoped_carriers_of_each_sign_per_cm3": {"300 K": 1800000000000000.0, "600 K": 5.8e+17, "900 K": 5.6e+18}, "fermi_level_above_the_conduction_band_bottom_eV": {"300 K": [-0.07, -0.01, 0.08, 0.39], "600 K": [-0.2, -0.1, 0.04, 0.38], "900 K": [-0.24, -0.18, -0.01, 0.37]}, "conductivity_mass_in_electron_masses": {"300 K": [0.27, 0.27, 0.28, 0.34], "600 K": [0.29, 0.29, 0.3, 0.34], "900 K": [0.3, 0.3, 0.31, 0.35]}, "seebeck_mass_in_electron_masses": {"300 K": [0.98, 1.0, 1.3, 0.46], "600 K": [1.1, 1.1, 1.2, 0.52], "900 K": [1.0, 1.0, 0.98, 0.56]}, "highest_power_factor_over_relaxation_time_1e10_W_per_m_K2_s": {"300 K": 25, "600 K": 46, "900 K": 60}, "doping_at_that_power_factor_per_cm3": {"300 K": 2e+20, "600 K": 2e+20, "900 K": 2e+20}, "seebeck_coefficient_at_that_power_factor_microvolt_per_K": {"300 K": -122, "600 K": -169, "900 K": -179}, "gap_of_these_bands_eV": 0.46}, "ground_state": {"method": "r²SCAN+rVV10", "program": "dft", "energy_above_hull_meV_per_atom": 36, "magnetic_order": "none"}, "notes_on_the_results": {"notes": ["The bands are r²SCAN's, corrected by a fit to HSE06's own levels at 34 k-points. Near the edges the fit misses a point that is left out of it by about 2 meV, on average.", "The bands have a gap of 0.46 eV, against a gap of 0.16 eV in r²SCAN with spin–orbit coupling. HSE06 was made self-consistent on a thin k-mesh, which can widen a narrow gap by about 0.05 eV.", "Within 0.3 eV of their bottom, the conduction bands have minima at A (one valley). Valleys with a barrier of under 15 meV between them count as one.", "The undoped crystal's own electrons and holes change the coefficient by 10 μV/K or more up to 10¹⁸ per cm³ at 600 K and up to 10¹⁹ at 900 K, and the second set's often at heavier doping and lower temperature too. Those values hang on the gap, and on giving electrons and holes the same relaxation time.", "The values without an axis are for grains of all orientations side by side. It can conduct under 5% as well in the plane of a and b as it does at best, so the coefficient there is of little use, and a few carriers of the other sign can set it.", "The remaining notes are on the crystal's structure and ground state.", "Another structure of this formula, one from OQMD in space group P-6m2, lies 34 meV per atom below the crystal.", "In r²SCAN+rVV10, a gap as narrow as this crystal's is often half the real one, or less."]}, "run_times": {"this_property": ["r²SCAN single point, 2 runs (12 atoms): 10 s (36 k-points) and 20 s (150 k-points) on 4 vCPUs (AMD EPYC).", "r²SCAN single point with band energies (12 atoms, 80 k-points, bands at 64 k-points): 15 s on 16 vCPUs (AMD EPYC).", "r²SCAN single point with band energies (12 atoms, 80 k-points, bands at 21 k-points): 28 s on 4 vCPUs (AMD EPYC).", "r²SCAN+SOC single point with band energies, 6 runs (12 atoms, 80 k-points): from 17 s (bands at 4 k-points) to 76 s (bands at 73 k-points) on 16 vCPUs (Intel Xeon), summing to 4.7 min.", "Gaussian-process model of a hybrid's correction to the bands, 3 runs: 1 to 2 s each on 4 vCPUs (Intel Xeon), summing to 5 s.", "HSE06+SOC single point with band energies, 2 runs (12 atoms, 12 k-points, light settings): 7.2 min (bands at 12 k-points) and 7.5 min (bands at 18 k-points) on 32 vCPUs (Intel Xeon).", "BoltzTraP2, band interpolation and Boltzmann transport (12 atoms, 18 bands, 227 irreducible k-points): 8 s on 4 vCPUs (Intel Xeon).", "BoltzTraP2, band interpolation and search for valleys (12 atoms, 18 bands, 227 irreducible k-points): 6 s on 4 vCPUs (Intel Xeon).", "Together these used 9.2 vCPU-hours."]}}